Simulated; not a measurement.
{"formula": "Ti4Mn3Ru", "space_group": "Pmmm", "property": "Mössbauer parameters", "of": {"nucleus": "99Ru"}, "method": {"name": "r²SCAN", "program": "dft", "known_error": "In our tests its isomer shifts missed 11 measured ones by 0.06 mm/s on average, of a range of 1.9."}, "notes": ["The parameters are for atoms at rest. Velocities are for the γ ray of 89.4 keV. The coupling is eQVzz, for the excited level's tabulated quadrupole moment Q of +231 mb (Stone, IAEA, INDC(NDS)-0833, 2021).", "The hyperfine field rests on the calculated magnetic order, leaves out its orbital and dipolar parts, which can be as large, and isn't given as a value. In our tests on two oxides, with parallel spins, it was 0.9 and 2.9 times the measured one.", "The isomer shift is against Ru metal, from the density at the nucleus by a straight line that is fitted to the measured shifts of 11 sites. Four of those are complex ions, which we calculated in salts of our own choice. We haven't compared this nucleus's calculated couplings with measured ones.", "The gradients are those of the magnetic state, whose order, uneven filling of the orbitals or slight distortion can give a site a gradient or an asymmetry that the structure's symmetry forbids.", "The remaining notes are on the crystal's structure and ground state.", "r²SCAN can give a metal moments that are too large, or that the real one lacks, and can choose the wrong order."], "values": {"sites": {"Ru": {"isomer_shift_mm_per_s": 0.12, "quadrupole_coupling_mm_per_s": -0.04, "Vzz_1e21_V_per_m2": -0.53, "asymmetry": 0.61, "Vzz_axis": "along c", "contact_hyperfine_field_T": null}}}, "structure": {"cell": {"a": 3.04, "b": 4.278, "c": 8.601}, "sites": [["Ti", "1a", 0, 0, 0], ["Ti", "1c", 0, 0, 0.5], ["Ti", "2r", 0, 0.5, 0.2498], ["Mn", "1f", 0.5, 0.5, 0], ["Mn", "2s", 0.5, 0, 0.2437], ["Ru", "1h", 0.5, 0.5, 0.5]], "relaxed_in": "r²SCAN", "starting_structure": "a calculated one from the Alexandria database"}, "ground_state": {"method": "r²SCAN", "program": "dft", "energy_above_hull_meV_per_atom": 1, "magnetic_order": "ferrimagnetic"}, "notes_on_the_results": {"notes": ["At Ru the calculation gives a contact hyperfine field of −14.1 T, counted as positive along the crystal's net spin moment.", "By Löwdin's projections, Ru's d orbitals hold 7.48 electrons, and dxy + dx²−y² − (dxz + dyz)/2 − dz² is −0.02, with z along the axis of Vzz. These counts move charge from anions to cations, so they compare only between sites with like neighbours, and to about 0.03 electron. A positive imbalance makes Vzz more positive, but uneven p orbitals, which aren't counted, often outweigh it."]}, "run_times": {"this_property": ["r²SCAN single point with electric field gradients, 2 runs (8 atoms, spin-polarised): 2.5 min (1,650 k-points) and 3.4 min (3,458 k-points) on 16 vCPUs (Intel Xeon).", "r²SCAN single point (8 atoms, 800 k-points, spin-polarised): 75 s on 16 vCPUs (Intel Xeon).", "Together these used 1.9 vCPU-hours."]}}